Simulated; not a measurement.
{"formula": "Co2PuBr8", "space_group": "C2/m", "property": "electric field gradients and quadrupole couplings", "method": {"name": "r²SCAN+U+rVV10 (U = 2.3 eV on Co)", "program": "dft", "known_error": "In our tests on 74 crystals, none a known magnet or with a U, 83 quadrupole couplings lay typically 10% from the measured ones, but small ones can be far off, and in four salts with nearly degenerate d orbitals Fe's Mössbauer splittings were mostly 1.6 to 3 times too large."}, "notes": ["The gradients are for atoms at rest. Vzz is the tensor's principal value of largest size. A coupling is the size of eQVzz/h, for the isotope's tabulated quadrupole moment Q (Stone, IAEA, INDC(NDS)-0833, 2021). A site's number counts its element's sites in the structure's order.", "Spin–orbit coupling is left out, which can move the gradients at and beside Pu. In our tests it moved some heavy elements' by next to nothing, and Bi's in Bi₂Se₃ by over half.", "The gradients are those of the magnetic state, whose order, uneven filling of the orbitals or slight distortion can give a site a gradient or an asymmetry that the structure's symmetry forbids. Where it makes a site's atoms differ, the largest is given. An NQR line leaves out the hyperfine field of that order, which would split it.", "The remaining notes are on the crystal's structure and ground state.", "A partly filled 5f shell has several states in r²SCAN, and a calculation can end in one that is up to 0.1 eV per atom above the lowest, with another gap and another ranking of the magnetic orders.", "r²SCAN puts the filled 5f levels of plutonium too high and the empty ones too low, so the real gap may be much wider than r²SCAN's, as it was by 1.5 to 2 eV in our tests of three dioxides.", "r²SCAN+U+rVV10 can choose the wrong magnetic order, or give one to a crystal that really has none."], "caution": "The crystal's structure or ground state is in some doubt; see the notes after the results.", "structure": {"cell": {"a": 13.652, "b": 7.788, "c": 6.445, "beta": 92.04}, "sites": [["Co", "4i", 0.1753, 0, 0.621], ["Pu", "2a", 0, 0, 0], ["Br", "4i", 0.1734, 0, 0.2411], ["Br", "4i", 0.339, 0, 0.7247], ["Br", "8j", 0.0826, 0.2465, 0.7505]], "relaxed_in": "r²SCAN+U+rVV10 (U = 2.3 eV on Co)", "starting_structure": "a calculated one from the Alexandria database"}, "values": {"sites": {"Co": {"Vzz_1e21_V_per_m2": 2.74, "asymmetry": 0.63, "isotope": "59Co", "quadrupole_coupling_size_MHz": 27.8, "highest_NQR_line_MHz": 5.71}, "Pu": {"Vzz_1e21_V_per_m2": null}, "Br1": {"Vzz_1e21_V_per_m2": 17.0, "asymmetry": 0.56, "Vzz_axis": "at 18° to its shortest bond (to Co)", "isotope": "79Br", "quadrupole_coupling_size_MHz": 127, "highest_NQR_line_MHz": 66.8}, "Br2": {"Vzz_1e21_V_per_m2": 23.4, "asymmetry": 0.06, "Vzz_axis": "towards a neighbouring Co", "isotope": "79Br", "quadrupole_coupling_size_MHz": 175, "highest_NQR_line_MHz": 87.5}, "Br3": {"Vzz_1e21_V_per_m2": -16.4, "asymmetry": 0.56, "Vzz_axis": "at 89° to its shortest bond (to Co)", "isotope": "79Br", "quadrupole_coupling_size_MHz": 123, "highest_NQR_line_MHz": 64.5}}}, "ground_state": {"method": "r²SCAN+U+rVV10", "program": "dft", "energy_above_hull_meV_per_atom": 103, "magnetic_order": "antiferromagnetic"}, "notes_on_the_results": {"notes": ["In 10²¹ V/m², Vzz comes out as −12.7 (asymmetry 0.18) at Pu. That isn't given as a value, since the f shell may be partly filled, and this calculation can't be relied on for which of its orbitals are filled.", "By Löwdin's projections, Br1's p orbital along the axis of Vzz holds 1.70 electrons, and the two across it 1.81 each on average; Br2's p orbital along the axis of Vzz holds 1.71 electrons, and the two across it 1.92 each on average; Br3's p orbital along the axis of Vzz holds 1.84 electrons, and the two across it 1.72 each on average. These counts move charge from anions to cations, so they compare only between sites with like neighbours, and to about 0.03 electron. In our tests such counts followed large changes of a gradient, but not always those of about 10%.", "The remaining notes are on the crystal's structure and ground state.", "The crystal's relaxation moved far from the starting structure.", "The ground state's moments on plutonium are the spins alone, without the orbital moments that spin–orbit coupling brings. The real moments on plutonium, and their order, may be quite different, or they may vanish.", "The electrons with a U may settle in several states, and this is the lowest that a search found in this cell."]}, "run_times": {"this_property": ["r²SCAN+U+rVV10 single point with electric field gradients (22 atoms, 64 k-points, spin-polarised): 47 s on 16 vCPUs (AMD EPYC).", "r²SCAN+U+rVV10 single point (22 atoms, 64 k-points, spin-polarised): 53 s on 16 vCPUs (AMD EPYC).", "Together these used 27 vCPU-minutes."]}}